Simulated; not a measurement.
{"formula": "Sr2FeAmO6", "space_group": "Fm-3m", "property": "orbital make-up of the electronic states", "method": {"name": "r²SCAN+U (U = 2.5 eV on Fe), with Löwdin's projections of the states", "program": "our DFT code", "known_error": "In our tests on eleven compounds of Cr to Ni, VASP's U, which acts on other orbitals than our DFT code's, gave the d states 1 to 9 points more of the valence edge, in one made the lowest empty state another band's, and moved the d states' centre up by up to 0.4 eV and the anion's p down by up to 0.6 in the five where those were compared, while another choice of orbitals often changes a share by 10 to 60% of itself."}, "notes": ["Our DFT code projects the states on free atoms' orbitals, made orthogonal by Löwdin's method, and our own script averages over energy, so counts and shares are approximate.", "A shell's centre is the mean energy of the middle 80% of its filled states, over all its element's atoms, and its marks are the means around their 10% and 90% points. Its count includes its share of the bonds, so a formally empty shell has one too.", "What a shell has below the lowest energy that is counted, as in the 2s bands of N, O and F, is left out, so its count can be short.", "Energies are from the valence-band top, and states are counted down to −12 eV. A shell may have gaps between its marks, so its centre is a mean and needn't be a level. Weight in a distant band can pull a mark far out, and the centre too.", "The U lowers the filled states of the shell that it acts on and raises the empty ones, so these figures depend on its size.", "In reality the 5f states of Am are much changed by spin–orbit coupling and by correlation, which are left out, so their figures are only a rough guide.", "The shares of the highest filled and the lowest empty state are means over any states that are degenerate with them. Those within 0.3 eV can differ, since a flatter band nearby can outweigh that state.", "The rest of the states lies in shells that aren't named, such as most elements' outer s, or in no orbital, as between the atoms. Most metals' empty p shells aren't projected on, so their neighbours' counts and shares take in part of that weight.", "The empty d shell of Sr is projected on for the shares, and not for the counts.", "The d shells of Sr and Am are wide enough to take in part of the neighbours' states, so their weight in the filled states can be too high.", "The remaining notes are on the crystal's structure and ground state.", "Nearly all the compounds of Am from which the hull is built are copies of like elements' compounds, so a missing competing phase is likelier than usual.", "A partly filled 5f shell has several states in r²SCAN, and a calculation can end in one that is up to 0.1 eV per atom above the lowest, with another gap and another ranking of the magnetic orders. In our tests against measurement, r²SCAN bound trivalent americium too weakly, by about 0.8 eV for each Am atom, and tetravalent by 0.4. So it can make americium divalent where it really isn't.", "The ground state's moments on americium are the spins alone, without the orbital moments that spin–orbit coupling brings. In trivalent americium, the usual kind, the orbital moment cancels the spin, so americium may really have no moment.", "r²SCAN puts the filled 5f levels of americium too high and the empty ones too low, so the real gap may be much wider than r²SCAN's, as it was by 1.5 to 2 eV in our tests of three dioxides.", "r²SCAN+U can choose the wrong magnetic order, or give one to a crystal that really has none."], "values": {"filled_shells": {"Fe 3d": {"electrons_per_atom": 5.6, "centre_eV": -6.1, "lower_mark_eV": -7.0, "upper_mark_eV": -2.3}, "Am 6d": {"electrons_per_atom": 1.6, "centre_eV": -3.74, "lower_mark_eV": -5.0, "upper_mark_eV": -2.6}, "Am 5f": {"electrons_per_atom": 5.9, "centre_eV": -1.36, "lower_mark_eV": -3.3, "upper_mark_eV": -0.3}, "O 2p": {"electrons_per_atom": 5.0, "centre_eV": -2.85, "lower_mark_eV": -4.8, "upper_mark_eV": -1.2}}, "shares_within_0.3_eV_of_the_valence_band_top_percent": {"Am 5f": 60, "O 2p": 36, "Sr 4d": 2, "the rest": 2}, "shares_within_0.3_eV_of_the_conduction_band_bottom_percent": {"Am 5f": 70, "O 2p": 21, "the rest": 8}, "shares_of_the_highest_filled_state_percent": {"Am 5f": 53, "O 2p": 45, "the rest": 2}, "shares_of_the_lowest_empty_state_percent": {"Am 5f": 76, "O 2p": 14, "the rest": 9}, "other_spins_edge_below_the_valence_band_top_eV": 0.93, "other_spins_edge_above_the_conduction_band_bottom_eV": 1.12, "top_and_bottom_have_opposite_spins": false}, "structure": {"cell": {"a": 8.166}, "sites": [["Sr", "8c", 0.25, 0.25, 0.25], ["Fe", "4a", 0, 0, 0], ["Am", "4b", 0.5, 0.5, 0.5], ["O", "24e", 0.242, 0, 0]], "relaxed_in": "r²SCAN+U (U = 2.5 eV on Fe)", "starting_structure": "a guess, made by putting other elements into another crystal's structure, with its cell estimated from like compounds, by learned potentials and a fit to DFT's volumes"}, "ground_state": {"method": "r²SCAN+U", "program": "our DFT code", "energy_above_hull_meV_per_atom": 29, "magnetic_order": "ferromagnetic"}, "notes_on_the_results": {"notes": ["The remaining notes are on the crystal's structure and ground state.", "The crystal lies 29 meV per atom above another structure of this formula, one built by analogy with a form of Sr₂FeUO₆, in space group P2_1/c."]}, "run_times": {"this_property": ["Our DFT code, r²SCAN+U single point with density of states, 2 runs (10 atoms, 6×6×6 k-mesh, 12×12×12 k-mesh for the density of states, spin-polarised): 25 to 28 s each on 16 vCPUs (Intel Xeon).", "Of these, the runs added for the analysis of the shells (methods run: r²SCAN+U) used 7.5 vCPU-minutes.", "Of these, the runs added for the analysis of the band edges (methods run: r²SCAN+U) used 6.7 vCPU-minutes.", "A calculation may also rest on runs that weren't added for it."]}}